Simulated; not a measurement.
{"material": "amorphous Bi₃₉Zr₂₄Ba₁₀Te₂₇ oxide", "family": "optical oxide films and glasses", "design": {"base": "Bi", "second": "Te", "second_percent": 27, "third": "Ba", "third_percent": 10, "fourth": "Zr", "fourth_percent": 24}, "nominal_atomic_percent": {"Ba": 3.7, "Bi": 14.42, "O": 63.03, "Te": 9.98, "Zr": 8.87}, "method": "One cell of this glass, which learned potentials quenched from the melt and DFT then relaxed. One cell's values scatter about the glass's. Springs kept the hot anions from pairing. So fast a quench leaves more disorder than a real glass has, and the composition may really crystallise or unmix. VASP then calculated the cells in r²SCAN+rVV10 at one k-point, without spin. A cell counts as relaxed if no force is over 0.15 eV/Å. A learned potential proposes how the ions follow a strain or a field, and directions in which it slides are pinned. That can leave one cell's modulus a fifth too high. The moduli are Voigt's averages, an upper bound. Neighbours are counted within 1.32 times the cation's usual distance to its three nearest anions, and their means are over the cations. The mean bond length averages each kind of bond's median. The formation energy is from the elements' crystals and molecules, whose runs had their own cutoff and k-meshes, with no correction. The electrons' responses are plain r²SCAN's. ε∞ and the Born charges are from our DFT code, by perturbation theory on a 3×3×3 mesh, and the ions' part of κ from its r²SCAN+rVV10 forces at one k-point. For the charges and the ions' part, our DFT code first relaxed each cell's atoms and volume again, in r²SCAN+rVV10. ε∞, the other values and any relaxed structure shown are of the cells as VASP had relaxed them. The spectrum is VASP's, of independent electrons on a 2×2×2 mesh, with the empty bands raised by HSE06's shift. Tauc's line is fitted where α is 30,000 to 200,000 per cm, and no gap is given where it ends well below the cells' lowest transitions. The index is at 633 nm, from our DFT code's ε∞, with that spectrum's dispersion.", "check_against_measurements": {"summary": "Against measurements on dense films and bulk glasses of oxides and oxynitrides, this method's mean error, and its root-mean-square error in a change, were: density 1% low and 5% (45 cases); Young's modulus 18% low and 21% (29 cases); index 1% high and 3% (34 cases); dielectric constant κ 3% low and 37% (76 cases); Tauc gap 13% low and 23% (31 cases, and 1 with no value). Over amorphous materials of all sorts, they were 1% high and 2% for 50 bond lengths, and 1% high and 13% for 53 coordination numbers. No formation energy or thermal conductivity was compared. Those cases had ε∞, the Born charges and the forces from VASP, so the index and κ with our DFT code's haven't been compared with measurements.", "properties": {"density": {"bar": "met", "least_change_taken_as_resolved": "12%"}, "Young's modulus": {"bar": "missed, with an error in a change of 21% (23% among films), against a bar of 11% and 64% for predicting no change", "least_change_taken_as_resolved": "26%"}, "refractive index": {"bar": "missed, with an error in a change of 4.1% among films, against a bar of 3.5% and 19% for predicting no change", "least_change_taken_as_resolved": "7%"}, "dielectric constant κ": {"bar": "missed, with an error in a change of 37% (45% among films), against a bar of 15% and 90% for predicting no change", "least_change_taken_as_resolved": "57%"}, "Tauc gap": {"bar": "missed, with an error in a change of 23%, against a bar of 9% and 39% for predicting no change", "least_change_taken_as_resolved": "26%"}, "mean bond length": {"bar": "missed, with an error in a change of 2.7% among films, against a bar of 2% and 22% for predicting no change", "least_change_taken_as_resolved": "4%"}, "mean coordination number": {"bar": "missed, with an error in a change of 13% (15% among films), against a bar of 10% and 69% for predicting no change", "least_change_taken_as_resolved": "17%"}}}, "atoms_in_the_cell": {"Ba": 3, "Bi": 14, "O": 62, "Te": 10, "Zr": 9}, "density_g_per_cm3": 6.246, "youngs_modulus_gpa": null, "mean_coordination": 5.167, "mean_bond_length_angstrom": 2.21, "formation_energy_ev_per_atom": -2.025, "static_dielectric_constant": 17.053, "refractive_index": 2.126, "tauc_gap_ev": 3.616, "bulk_modulus_gpa": null, "shear_modulus_gpa": null, "electronic_dielectric_constant": 4.275, "hse06_gap_between_levels_at_gamma_ev": 3.808, "failures": [], "structure_from_the_learned_potential": {"cubic_cell_side_angstrom": 12.014, "positions_angstrom": {"Ba": [[0.5, 9.861, 8.171], [10.735, 1.646, 6.757], [1.479, 7.263, 2.647]], "Bi": [[1.031, 1.647, 9.68], [5.114, 9.847, 3.983], [8.333, 10.296, 5.964], [0.35, 1.499, 2.404], [9.218, 4.698, 4.424], [6.792, 5.123, 1.929], [7.847, 8.954, 1.934], [3.12, 3.968, 1.678], [2.517, 0.936, 5.723], [6.374, 6.951, 5.517], [11.756, 10.559, 4.262], [4.529, 7.965, 1.072], [2.329, 6.88, 6.427], [5.364, 2.3, 4.33]], "O": [[2.751, 8.337, 8.267], [7.575, 9.467, 11.744], [3.902, 2.66, 5.922], [10.121, 1.888, 2.149], [8.704, 11.585, 2.209], [10.074, 7.815, 7.496], [6.882, 10.626, 9.314], [1.859, 4.666, 6.766], [6.791, 11.817, 4.213], [11.758, 3.294, 9.125], [11.75, 9.431, 2.552], [9.301, 11.21, 7.64], [9.826, 7.797, 11.773], [5.49, 3.426, 8.176], [6.721, 3.6, 5.645], [7.201, 5.778, 3.863], [7.179, 1.278, 7.216], [1.87, 11.271, 3.634], [10.023, 5.322, 8.816], [11.712, 0.104, 0.858], [9.853, 6.646, 4.492], [0.414, 7.027, 7.357], [7.725, 3.742, 10.613], [0.528, 3.174, 1.196], [10.26, 2.382, 11.639], [2.404, 1.163, 1.411], [9.165, 11.742, 10.638], [11.549, 9.961, 10.594], [3.824, 5.848, 8.03], [0.24, 0.38, 8.312], [11.604, 5.87, 1.328], [5.028, 3.778, 2.805], [3.447, 4.084, 9.931], [0.609, 9.02, 5.406], [7.467, 8.273, 7.029], [6.548, 7.238, 1.396], [0.624, 6.349, 4.862], [3.08, 10.903, 7.386], [11.209, 4.371, 6.341], [4.532, 8.74, 6.101], [3.643, 1.029, 3.847], [3.585, 5.964, 1.115], [0.915, 2.205, 5.168], [6.549, 1.207, 10.022], [2.18, 4.534, 3.433], [1.353, 5.766, 9.526], [8.014, 5.771, 6.775], [9.236, 1.991, 8.912], [10.107, 4.952, 11.599], [0.619, 8.075, 0.279], [4.012, 8.206, 3.16], [9.447, 0.224, 4.864], [2.115, 10.433, 1.011], [7.674, 1.544, 0.561], [6.869, 8.655, 4.278], [9.939, 10.288, 0.534], [11.203, 4.068, 3.49], [4.92, 9.127, 10.743], [8.847, 4.529, 2.246], [5.938, 9.848, 1.909], [10.049, 9.388, 5.155], [2.421, 2.123, 8.193]], "Te": [[3.179, 5.94, 9.856], [8.243, 0.822, 3.537], [6.567, 2.47, 11.38], [4.212, 9.5, 7.832], [3.098, 11.64, 2.216], [8.521, 6.99, 8.13], [6.096, 10.514, 11.036], [9.605, 9.691, 10.769], [11.376, 6.663, 11.627], [7.178, 3.177, 7.414]], "Zr": [[10.628, 3.886, 1.305], [11.115, 7.57, 5.669], [0.154, 10.031, 0.653], [9.68, 0.556, 0.55], [11.907, 5.099, 8.057], [3.515, 3.665, 7.716], [8.142, 0.289, 8.876], [0.713, 4.249, 4.798], [9.768, 3.569, 10.089]]}}, "structure_relaxed_by_dft": {"cubic_cell_side_angstrom": 11.955, "positions_angstrom": {"Ba": [[0.518, 9.821, 8.182], [10.794, 1.598, 6.77], [1.504, 7.241, 2.653]], "Bi": [[1.093, 1.699, 9.725], [5.156, 9.74, 4.086], [8.275, 9.914, 6.02], [0.273, 1.449, 2.418], [9.128, 4.622, 4.389], [6.709, 5.087, 1.859], [7.916, 8.987, 1.933], [3.102, 3.929, 1.686], [2.589, 0.861, 5.694], [6.155, 6.675, 5.524], [11.861, 10.542, 4.384], [4.601, 7.966, 1.096], [2.161, 6.962, 6.326], [5.479, 2.315, 4.411]], "O": [[2.702, 8.246, 8.278], [7.545, 9.45, 11.681], [3.892, 2.62, 5.88], [9.965, 1.866, 2.109], [8.633, 11.562, 2.1], [9.654, 7.954, 7.281], [6.877, 10.572, 9.23], [1.781, 4.657, 6.712], [7.496, 11.37, 4.513], [11.701, 3.288, 9.124], [11.724, 9.557, 2.574], [9.229, 11.326, 7.402], [9.745, 7.788, 11.781], [5.376, 3.31, 8.373], [6.266, 3.916, 5.86], [7.065, 5.603, 3.841], [7.126, 1.457, 7.048], [2.021, 11.201, 3.637], [9.986, 5.296, 8.721], [11.633, 0.18, 0.716], [9.742, 6.584, 4.373], [0.195, 7.01, 7.305], [7.637, 3.758, 10.499], [0.516, 3.158, 1.242], [10.205, 2.417, 11.564], [2.469, 1.282, 1.613], [9.122, 11.667, 10.474], [11.484, 9.84, 10.539], [3.828, 5.801, 7.948], [0.214, 0.339, 8.488], [11.549, 5.86, 1.315], [4.99, 3.617, 2.796], [3.223, 4.061, 9.828], [0.709, 8.822, 5.428], [6.891, 7.959, 7.335], [6.62, 7.232, 1.396], [0.52, 6.285, 4.8], [3.101, 10.807, 7.42], [11.116, 4.265, 6.275], [4.34, 8.626, 6.064], [3.954, 0.818, 3.939], [3.773, 5.924, 1.194], [1.004, 2.143, 5.007], [6.488, 1.2, 9.881], [2.188, 4.584, 3.433], [1.316, 5.871, 9.41], [8.0, 5.778, 6.614], [9.145, 2.036, 8.822], [10.04, 4.988, 11.524], [0.604, 8.066, 0.347], [4.019, 8.186, 3.192], [10.1, 0.399, 4.483], [2.11, 10.549, 0.963], [7.593, 1.574, 0.425], [6.842, 8.451, 4.413], [9.88, 10.267, 0.488], [11.1, 3.985, 3.464], [4.905, 9.141, 10.693], [8.769, 4.494, 2.202], [5.969, 9.82, 1.994], [10.078, 9.361, 5.006], [2.333, 2.104, 8.052]], "Te": [[3.138, 5.939, 9.737], [8.526, 0.77, 3.566], [6.46, 2.482, 11.216], [4.193, 9.361, 7.819], [3.191, 11.623, 2.203], [8.302, 6.911, 8.097], [6.098, 10.515, 10.947], [9.551, 9.622, 10.688], [11.299, 6.684, 11.582], [7.01, 3.299, 7.475]], "Zr": [[10.555, 3.893, 1.278], [10.958, 7.525, 5.588], [0.17, 10.05, 0.65], [9.589, 0.577, 0.432], [11.857, 5.044, 7.981], [3.468, 3.651, 7.646], [8.081, 0.34, 8.712], [0.692, 4.191, 4.759], [9.702, 3.608, 10.004]]}}, "notes_on_the_results": {"why_null": "Values of youngs_modulus_gpa, bulk_modulus_gpa and shear_modulus_gpa that aren't known to be sound are left out."}, "run_times": ["r²SCAN response to a field in our DFT code, 8 runs (97 to 100 atoms): 33 to 56 s each on one H100.", "r²SCAN+rVV10 relaxation in our DFT code, 4 runs (97 to 100 atoms): 128 to 306 s each on 8 vCPUs (AMD EPYC, Intel Xeon).", "r²SCAN+rVV10 force constants in our DFT code, along moves proposed by the learned potential PET-MAD-S 1.6, 4 runs (97 to 100 atoms): 142 to 363 s each on 8 vCPUs (AMD EPYC, Intel Xeon)."]}